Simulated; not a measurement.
{"material": "amorphous SiO₂/largely crystalline HfO₂ with an oxide layer of 50% Lu and 50% Mo", "family": "dipole layers between amorphous silica and largely crystalline hafnia", "design": {"dopant": "Lu", "codopant": "Mo", "share": 50}, "added_cations_1e14_per_cm2": {"Lu": 3.63, "Mo": 3.63}, "method": "Learned potentials made this structure. NEP89 quenched the two films, and PET-MAD relaxed them, and then, with every mass set to 25 u, melted the middle of the stack at 5000 K, held it at 3200 K for 4.5 ps, cooled it to 1400 K in 9 ps and then to 100 K, and relaxed it. r²SCAN at 500 eV (PAW, Γ point, dipole correction) then relaxed it for up to 12 steps, towards 0.12 eV/Å. Atoms tagged 0 stayed where the potentials put them, and those tagged 2 moved as one body. The undoped stacks' and crystalline oxides' values were calculated beforehand in the DFT code, with the same PAW files. A threshold shift is the vacuum step of a blank, which is the same stack with a layer of HfO₂, less this stack's.", "check_against_measurements": "This method missed its check: for six elements, differences between mean shifts were 0.32 V off, where 0.25 was allowed and predicting no change gives 0.44. That supports a large change's direction, and not its size. The other quantities are unchecked. No measured shift was compared for Lu. No measured shift was compared for Mo.", "limits": "There is no silicon channel, gate metal or fixed charge, and the layer was put at the interface by hand. The potentials have no explicit long-range electrostatics. PET-MAD's energies favour large dipoles more than r²SCAN's do, so it probably exaggerates differences between layers. The slab's free faces can set its gap. The melt's height is fixed by an assumed volume for each oxide, which the added thickness mostly repeats.", "note": "This is one small glass. Its step scatters from glass to glass by 0.6 to 1.2 V, depending on the layer, so only the mean of many is a prediction. A state's shares are as the DFT code divides it among the atoms, and another division would give other shares.", "zero_of_the_shifts": "The blank only adds HfO₂ to HfO₂, which should shift nothing, yet its vacuum step lies 0.26 ± 0.05 V from that of the stack with no layer, for an unknown cause. So the zero of these shifts is unsure by about that much, and those from the blank were mostly more negative than the measured ones. This layer's mean shift is negative from the blank and positive from the stack with no layer, so the calculation doesn't show which way it moves a threshold.", "threshold_shift_of_all_cells_V": {"mean": -0.122, "standard_error": 0.081, "cells": 127, "mean_from_the_stack_with_no_layer": 0.147}, "r2SCAN": {"vacuum_step_hafnia_less_silica_eV": -0.822, "slab_gap_eV": 1.95, "highest_filled_state_shares": {"O": 0.95, "Si": 0.0, "Hf": 0.05, "Mo": 0.0, "Lu": 0.0}, "lowest_empty_state_shares": {"O": 0.36, "Si": 0.0, "Hf": 0.04, "Mo": 0.6, "Lu": 0.01}, "threshold_shift_V": -0.671, "largest_force_left_eV_per_angstrom": 0.797, "dopants": {"Lu": {"effective_coordination_number": 4.92, "oxygen_bond_angstrom": 2.158, "share_of_its_oxygens_on_Si": 0.4, "share_of_its_oxygens_on_Hf": 0.25}, "Mo": {"effective_coordination_number": 4.17, "oxygen_bond_angstrom": 1.801, "share_of_its_oxygens_on_Si": 0.0, "share_of_its_oxygens_on_Hf": 0.44}}, "Si_O_Si_bridges": 44, "oxygens_on_one_Si": 7, "O_O_bonds": 0}, "HSE06_on_that_structure": {"vacuum_step_hafnia_less_silica_eV": -0.935, "slab_gap_eV": 3.049}, "structure_from_the_learned_potentials": {"cell_angstrom": [10.5, 10.5, 30.0], "elements": "O Si Si O O Si Si O O Si O O Si O O O O O Si O O O O O O O O O Si O O Si O O O Si Si O O O Si O O O Si O O Si O O Si Si Si O Si O O O O Si O O Si Si Si O Si Si O O O O Hf Hf O Hf Hf O O O Hf Hf O O O O O O O O O O Hf O O O Hf Hf Hf O O O O O O Hf O Hf O O O O O O O O O Hf Hf Hf O O O Hf O O O Hf O O Hf Hf Hf O O Hf O O Hf O O Hf O Hf O Mo Lu O O O O O O O O O O Mo Lu O O Lu Mo O O O O Mo O Lu", "tags": "10001011111010010011000010101010111011110000100001011100011010100010011012111211221212221212222112122111222112121122222121111112121121222211112211111111111111111111111111", "positions_angstrom": [[10.167, 0.138, 9.873], [2.773, 7.508, 6.11], [5.548, 6.995, 6.914], [3.584, 1.217, 7.855], [2.318, 1.956, 10.094], [3.217, 6.475, 8.62], [1.496, 2.531, 11.35], [3.481, 0.122, 12.901], [3.787, 10.336, 10.238], [6.403, 7.954, 12.66], [7.59, 2.55, 9.343], [2.497, 7.604, 7.709], [4.401, 10.074, 11.715], [8.548, 8.969, 5.952], [0.393, 4.509, 6.688], [10.433, 9.254, 12.088], [6.854, 7.806, 7.426], [10.115, 5.268, 9.052], [3.661, 1.292, 9.454], [6.658, 6.413, 12.661], [9.142, 8.653, 8.522], [6.147, 5.694, 6.152], [2.276, 0.732, 5.722], [8.913, 0.657, 7.489], [0.357, 1.526, 11.883], [10.33, 0.14, 5.345], [1.517, 0.587, 14.644], [8.212, 4.478, 7.396], [10.015, 0.216, 11.489], [4.796, 1.503, 5.572], [1.104, 4.06, 11.03], [2.027, 4.667, 6.642], [3.142, 6.744, 10.189], [7.308, 8.665, 11.511], [4.954, 2.14, 9.851], [0.05, 9.358, 8.943], [6.06, 3.262, 9.434], [4.694, 8.367, 11.887], [2.463, 5.444, 15.002], [2.165, 7.992, 12.202], [6.69, 4.342, 6.853], [7.545, 0.778, 5.229], [4.416, 7.71, 5.958], [2.776, 3.269, 6.232], [7.268, 10.25, 11.196], [5.593, 3.934, 7.995], [2.401, 5.958, 5.674], [9.656, 5.201, 7.504], [9.346, 6.672, 6.893], [5.856, 0.251, 11.821], [8.824, 0.057, 5.957], [2.726, 1.207, 13.868], [0.744, 8.005, 11.414], [0.948, 8.395, 9.855], [1.202, 10.078, 6.05], [2.55, 5.073, 8.13], [4.798, 6.534, 8.274], [0.134, 6.514, 11.404], [6.059, 4.315, 10.6], [6.364, 1.635, 5.986], [9.071, 4.419, 11.348], [6.475, 1.238, 7.568], [10.321, 5.072, 10.668], [3.366, 1.736, 6.339], [7.773, 1.135, 8.551], [0.888, 9.844, 7.64], [3.457, 7.157, 11.702], [8.456, 7.984, 7.218], [6.737, 3.186, 5.741], [4.595, 4.684, 19.153], [7.388, 10.471, 9.614], [1.851, 8.677, 5.456], [4.619, 3.282, 20.593], [4.59, 2.32, 24.346], [4.557, 1.95, 18.645], [2.886, 5.882, 19.493], [0.889, 8.763, 20.587], [2.839, 1.172, 24.77], [7.92, 4.856, 19.031], [5.52, 3.821, 13.65], [2.837, 10.237, 23.242], [6.342, 10.236, 23.24], [5.836, 5.698, 15.743], [4.59, 3.573, 22.764], [7.817, 9.792, 18.968], [6.342, 8.863, 24.71], [9.84, 8.862, 24.722], [8.101, 8.825, 22.759], [1.214, 2.015, 18.705], [2.838, 6.424, 24.771], [6.3, 10.075, 21.107], [4.59, 0.848, 22.955], [9.837, 4.982, 23.246], [8.089, 6.101, 22.951], [6.341, 1.171, 24.769], [6.487, 7.551, 20.744], [6.352, 0.591, 19.312], [4.589, 7.57, 24.342], [8.223, 8.778, 20.623], [1.082, 8.824, 22.759], [8.092, 3.575, 22.762], [9.791, 7.626, 20.306], [2.961, 0.431, 17.121], [9.873, 4.624, 21.207], [1.089, 0.852, 22.953], [2.836, 4.984, 23.249], [4.588, 6.098, 22.956], [2.758, 0.657, 19.281], [6.304, 4.768, 21.128], [6.341, 3.612, 24.717], [6.482, 2.293, 20.456], [8.092, 0.851, 22.95], [1.328, 9.7, 18.829], [4.549, 7.203, 19.142], [1.088, 3.573, 22.766], [2.835, 8.864, 24.71], [6.339, 6.423, 24.769], [8.092, 2.318, 24.344], [6.339, 4.985, 23.246], [1.062, 3.405, 20.556], [4.591, 8.823, 22.759], [5.958, 2.991, 16.398], [2.801, 10.009, 21.066], [8.143, 3.694, 20.683], [1.291, 4.707, 19.169], [9.837, 10.036, 21.166], [9.598, 2.468, 20.0], [8.091, 7.57, 24.342], [2.917, 4.681, 21.158], [9.835, 3.61, 24.72], [9.85, 2.411, 18.03], [4.584, 1.439, 16.705], [1.086, 7.572, 24.343], [2.874, 2.205, 20.666], [9.836, 6.419, 24.771], [9.84, 10.232, 23.244], [9.839, 1.167, 24.771], [1.087, 6.099, 22.955], [4.522, 8.618, 20.628], [10.164, 6.846, 17.798], [7.856, 1.701, 17.973], [6.197, 6.06, 19.463], [2.839, 3.613, 24.722], [1.089, 2.318, 24.348], [8.011, 4.093, 14.439], [8.841, 5.88, 17.438], [1.136, 10.113, 16.516], [2.559, 7.489, 20.64], [7.702, 1.2, 15.016], [6.325, 8.649, 14.063], [7.234, 6.967, 17.964], [9.874, 0.81, 16.752], [4.576, 10.002, 19.206], [8.246, 9.212, 16.143], [2.437, 2.522, 12.744], [8.376, 6.382, 15.814], [2.443, 6.542, 17.563], [7.979, 0.416, 16.483], [3.444, 4.231, 13.627], [3.739, 2.048, 14.851], [6.049, 0.116, 16.951], [7.267, 4.538, 12.204], [2.648, 6.996, 15.902], [9.541, 4.159, 17.125], [3.813, 5.895, 12.55], [4.204, 7.785, 15.769], [8.49, 0.516, 11.924], [6.441, 4.159, 15.16], [1.391, 8.19, 15.579], [6.547, 7.799, 15.993]]}, "structure_after_r2SCAN": {"cell_angstrom": [10.5, 10.5, 30.0], "elements": "O Si Si O O Si Si O O Si O O Si O O O O O Si O O O O O O O O O Si O O Si O O O Si Si O O O Si O O O Si O O Si O O Si Si Si O Si O O O O Si O O Si Si Si O Si Si O O O O Hf Hf O Hf Hf O O O Hf Hf O O O O O O O O O O Hf O O O Hf Hf Hf O O O O O O Hf O Hf O O O O O O O O O Hf Hf Hf O O O Hf O O O Hf O O Hf Hf Hf O O Hf O O Hf O O Hf O Hf O Mo Lu O O O O O O O O O O Mo Lu O O Lu Mo O O O O Mo O Lu", "tags": "10001011111010010011000010101010111011110000100001011100011010100010011012111211221212221212222112122111222112121122222121111112121121222211112211111111111111111111111111", "positions_angstrom": [[10.199, 0.158, 9.861], [2.773, 7.508, 6.11], [5.548, 6.995, 6.914], [3.584, 1.217, 7.855], [2.429, 2.068, 10.165], [3.217, 6.475, 8.62], [1.59, 2.627, 11.426], [3.516, 0.241, 12.968], [3.775, 10.37, 10.288], [6.38, 7.914, 12.606], [7.626, 2.567, 9.315], [2.497, 7.604, 7.709], [4.402, 10.136, 11.769], [8.548, 8.969, 5.952], [0.393, 4.509, 6.688], [10.446, 9.3, 12.072], [6.854, 7.806, 7.426], [10.115, 5.268, 9.052], [3.688, 1.312, 9.469], [6.732, 6.388, 12.543], [9.142, 8.653, 8.522], [6.147, 5.694, 6.152], [2.276, 0.732, 5.722], [8.913, 0.657, 7.489], [0.455, 1.56, 11.874], [10.33, 0.14, 5.345], [1.541, 0.696, 14.717], [8.212, 4.478, 7.396], [10.066, 0.276, 11.479], [4.796, 1.503, 5.572], [1.137, 4.121, 11.042], [2.027, 4.667, 6.642], [3.144, 6.727, 10.195], [7.329, 8.714, 11.558], [5.048, 2.075, 9.816], [0.05, 9.358, 8.943], [6.086, 3.256, 9.413], [4.687, 8.402, 11.872], [2.242, 5.594, 15.078], [2.155, 8.02, 12.18], [6.69, 4.342, 6.853], [7.545, 0.778, 5.229], [4.416, 7.71, 5.958], [2.776, 3.269, 6.232], [7.289, 10.295, 11.226], [5.593, 3.934, 7.995], [2.401, 5.958, 5.674], [9.656, 5.201, 7.504], [9.346, 6.672, 6.893], [5.875, 0.278, 11.863], [8.824, 0.057, 5.957], [2.756, 1.349, 13.942], [0.727, 8.027, 11.408], [0.949, 8.39, 9.844], [1.202, 10.078, 6.05], [2.55, 5.073, 8.13], [4.798, 6.534, 8.274], [0.091, 6.546, 11.404], [6.037, 4.323, 10.557], [6.364, 1.635, 5.986], [9.098, 4.391, 11.314], [6.475, 1.238, 7.568], [10.339, 5.087, 10.669], [3.366, 1.736, 6.339], [7.773, 1.135, 8.551], [0.888, 9.844, 7.64], [3.45, 7.181, 11.702], [8.456, 7.984, 7.218], [6.737, 3.186, 5.741], [4.295, 4.806, 19.364], [7.394, 10.488, 9.633], [1.851, 8.677, 5.456], [4.363, 3.405, 20.814], [4.332, 2.435, 24.565], [4.39, 2.131, 18.882], [2.583, 6.003, 19.732], [0.654, 8.923, 20.773], [2.581, 1.286, 24.989], [7.66, 4.95, 19.259], [5.668, 3.62, 13.602], [2.579, 10.352, 23.462], [6.085, 10.351, 23.46], [5.192, 5.445, 15.195], [4.332, 3.688, 22.983], [7.521, 9.808, 19.131], [6.084, 8.978, 24.93], [9.582, 8.977, 24.941], [7.843, 8.94, 22.978], [0.928, 2.086, 18.976], [2.58, 6.539, 24.99], [6.058, 10.178, 21.318], [4.332, 0.963, 23.174], [9.58, 5.097, 23.466], [7.832, 6.216, 23.17], [6.083, 1.286, 24.988], [6.271, 7.661, 20.881], [6.1, 0.708, 19.529], [4.332, 7.685, 24.562], [7.995, 8.886, 20.829], [0.824, 8.939, 22.978], [7.834, 3.69, 22.981], [9.572, 7.784, 20.404], [2.78, 0.71, 17.315], [9.602, 4.718, 21.421], [0.831, 0.966, 23.173], [2.579, 5.099, 23.468], [4.331, 6.213, 23.175], [2.542, 0.795, 19.47], [6.045, 4.882, 21.329], [6.084, 3.727, 24.936], [6.235, 2.398, 20.71], [7.834, 0.966, 23.17], [1.168, 9.814, 18.99], [4.239, 7.325, 19.405], [0.831, 3.688, 22.986], [2.578, 8.978, 24.93], [6.082, 6.538, 24.989], [7.834, 2.433, 24.564], [6.082, 5.1, 23.465], [0.78, 3.508, 20.764], [4.333, 8.938, 22.978], [6.032, 3.052, 16.404], [2.553, 10.139, 21.275], [7.875, 3.773, 20.944], [0.993, 4.822, 19.396], [9.583, 10.166, 21.366], [9.308, 2.546, 20.236], [7.834, 7.685, 24.561], [2.655, 4.804, 21.373], [9.578, 3.725, 24.94], [9.537, 2.28, 18.29], [4.442, 1.688, 16.919], [0.828, 7.686, 24.563], [2.631, 2.33, 20.867], [9.579, 6.534, 24.99], [9.582, 10.347, 23.464], [9.582, 1.282, 24.991], [0.83, 6.214, 23.174], [4.26, 8.761, 20.85], [9.52, 6.816, 17.667], [7.602, 1.659, 18.246], [5.872, 6.164, 19.653], [2.582, 3.728, 24.941], [0.831, 2.432, 24.568], [8.081, 3.937, 14.294], [8.335, 5.641, 17.582], [1.037, 10.287, 16.608], [2.257, 7.609, 20.869], [7.56, 0.923, 15.321], [6.207, 8.492, 14.061], [6.69, 6.708, 17.908], [9.607, 0.613, 17.072], [4.324, 10.131, 19.425], [7.656, 8.954, 16.454], [2.486, 2.668, 12.852], [7.617, 5.71, 15.854], [2.12, 6.555, 17.744], [7.698, 0.165, 16.818], [3.676, 4.428, 13.9], [3.713, 2.183, 14.995], [5.751, 0.276, 17.226], [7.276, 4.451, 12.154], [2.364, 7.053, 16.094], [9.23, 4.042, 17.365], [3.82, 5.964, 12.609], [3.956, 7.812, 16.04], [8.532, 0.58, 11.905], [6.56, 4.133, 15.101], [1.155, 8.306, 15.771], [6.087, 7.442, 15.89]]}, "run_times": ["melt and quench of 2 cells with the learned potential PET-MAD, 64 runs (170 atoms): 2,502 to 6,261 s each on 4 vCPUs (AMD EPYC, Intel Xeon).", "r²SCAN relaxation, 128 runs (170 atoms): 121 to 1,230 s each on 16 vCPUs (AMD EPYC, Intel Xeon).", "HSE06 single point, 4 runs (170 atoms): 420 to 879 s each on 16 vCPUs (AMD EPYC)."]}